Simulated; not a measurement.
{"material": "amorphous La₀.₇Al₀.₃O₀.₉₁N₀.₃₉ on Ge", "family": "amorphous insulators on silicon, germanium and other cubic channels", "design": {"channel": "Ge", "host": "La", "guest": "Al", "share": 0.3, "nitrogen": 0.3}, "what": "one cell of amorphous La₀.₇Al₀.₃O₀.₉₁N₀.₃₉", "formula": "Al13La30N17O39", "method": "Quenched from the melt with the learned potential PET-MAD, which also gave the vibrations, and relaxed with its cell in r²SCAN (our DFT code). The gap with vibrations is from one snapshot, so its difference from the gap at rest is noisy. A gap is at Γ. It passes over one filled level for every 20 anions, and up to as many empty ones that are spread over fewer than ten atoms. The optical permittivity is from r²SCAN in VASP.", "check_against_measurements": {"summary": "This method failed its check, against internal photoemission from one group on 12 channels and photoemission from seven groups on silicon. Between channels, a change in the insulator's conduction edge over the channel's valence edge was 0.68 eV off (root mean square), where 0.5 was allowed and predicting no change gives 0.70. A change of insulator was 0.69 eV off for electrons, against 0.64, and 0.87 for holes, against 0.92. Without silica, both were about twice as far off as predicting no change. Against internal photoemission, the conduction edges of insulators other than silica lay 0.5 eV too low on silicon, on average, and 0.5 eV too high on germanium. Barriers for holes were 0.7 eV too high on average, and Al₂O₃'s and HfO₂'s on silicon 0.9 to 2.3 eV too high. Nine of the alloy channels weren't compared, SiGe among them. The channel's gap, which the barrier for electrons subtracts, is unchecked, as are the density, the permittivity and the bonds.", "properties": {}}, "caveats": ["By our own rule, a cell is partly crystallised if its cations' strongest Bragg peak is over half a perfect crystal's. Glassy ones have 0.15 to 0.4 of it, and some lie between.", "The hybrid's gaps of these glasses can miss those of real films by about 2 eV either way. Silica's is 9.9 eV against a measured 8.9 (Afanas'ev and Stesmans, 2000)."], "quench_ps": 13.8, "partly_crystallised": false, "density_g_cm3": 5.396, "optical_permittivity_zz": 4.501, "gap_ev": {"r2scan": 2.459, "hse06": 3.206, "dielectric_dependent_pbe0": 3.725, "dielectric_dependent_pbe0_with_vibrations": 3.485}, "cations": {"Al": {"anions_around": 4.0, "median_bond_angstrom": 1.818}, "La": {"anions_around": 5.967, "median_bond_angstrom": 2.486}}, "largest_force_left_ev_angstrom": 0.022, "structure_from_learned_potential": {"lattice_angstrom": [[11.828, 0.0, 0.0], [0.0, 11.828, 0.0], [0.0, 0.0, 11.828]], "sites_fractional": [["La", 0.6036, 0.4099, 0.6496], ["La", 0.3704, 0.4562, 0.9128], ["O", 0.7672, 0.989, 0.6466], ["Al", 0.923, 0.0601, 0.8752], ["Al", 0.8329, 0.4102, 0.4648], ["O", 0.9442, 0.6513, 0.2411], ["La", 0.1112, 0.8932, 0.969], ["Al", 0.3096, 0.737, 0.9077], ["O", 0.8777, 0.445, 0.0889], ["O", 0.9079, 0.4067, 0.3282], ["La", 0.2209, 0.1899, 0.9647], ["N", 0.4065, 0.5501, 0.1043], ["La", 0.6208, 0.2107, 0.853], ["Al", 0.4056, 0.2249, 0.6944], ["N", 0.1834, 0.9211, 0.6003], ["O", 0.0443, 0.8477, 0.4111], ["O", 0.8015, 0.9095, 0.3382], ["La", 0.8887, 0.8698, 0.5448], ["O", 0.1402, 0.2944, 0.8048], ["N", 0.2955, 0.1776, 0.5951], ["Al", 0.9728, 0.3929, 0.1887], ["La", 0.3116, 0.9772, 0.2407], ["La", 0.5226, 0.7029, 0.7244], ["N", 0.5569, 0.2153, 0.6457], ["O", 0.3824, 0.1464, 0.8248], ["N", 0.7897, 0.09, 0.1446], ["N", 0.3935, 0.8003, 0.0222], ["O", 0.9911, 0.9421, 0.8153], ["La", 0.4461, 0.9631, 0.9178], ["O", 0.3112, 0.3136, 0.068], ["La", 0.9263, 0.5623, 0.6718], ["N", 0.6257, 0.68, 0.3415], ["Al", 0.9443, 0.1253, 0.1272], ["O", 0.5306, 0.3689, 0.2242], ["Al", 0.535, 0.4588, 0.1057], ["La", 0.2038, 0.3846, 0.6266], ["La", 0.7723, 0.5613, 0.2601], ["La", 0.954, 0.3249, 0.8757], ["O", 0.6726, 0.8688, 0.0414], ["La", 0.8082, 0.184, 0.6117], ["O", 0.1572, 0.8643, 0.1645], ["N", 0.8121, 0.5639, 0.4861], ["La", 0.4895, 0.1966, 0.1404], ["La", 0.2977, 0.3953, 0.2497], ["Al", 0.6833, 0.654, 0.4869], ["La", 0.2711, 0.688, 0.1602], ["O", 0.9449, 0.79, 0.01], ["O", 0.7709, 0.1344, 0.4075], ["O", 0.5563, 0.9903, 0.5081], ["O", 0.1803, 0.6921, 0.9764], ["O", 0.3878, 0.2282, 0.345], ["N", 0.0187, 0.1027, 0.9912], ["N", 0.5529, 0.375, 0.9671], ["N", 0.5341, 0.9027, 0.7366], ["O", 0.5184, 0.0455, 0.2687], ["O", 0.3815, 0.7618, 0.5702], ["La", 0.5487, 0.7294, 0.1138], ["Al", 0.6352, 0.9274, 0.623], ["O", 0.5664, 0.5876, 0.5593], ["O", 0.7016, 0.3418, 0.4906], ["La", 0.0735, 0.5502, 0.3912], ["O", 0.6826, 0.7961, 0.5498], ["N", 0.1112, 0.5634, 0.5878], ["N", 0.1818, 0.3336, 0.4231], ["La", 0.6066, 0.8858, 0.3492], ["La", 0.8108, 0.8175, 0.8596], ["La", 0.9667, 0.8456, 0.2305], ["O", 0.9323, 0.3337, 0.5471], ["O", 0.3937, 0.3764, 0.7175], ["La", 0.024, 0.2108, 0.3862], ["O", 0.7811, 0.0293, 0.9044], ["O", 0.9679, 0.0526, 0.2638], ["O", 0.2622, 0.5815, 0.3369], ["O", 0.9348, 0.1588, 0.7627], ["N", 0.3529, 0.6325, 0.8045], ["O", 0.5814, 0.0865, 0.0045], ["O", 0.0011, 0.0579, 0.5315], ["Al", 0.2731, 0.1982, 0.4401], ["La", 0.206, 0.7314, 0.6652], ["O", 0.2616, 0.8658, 0.8324], ["N", 0.2005, 0.0695, 0.3829], ["La", 0.7345, 0.4944, 0.9289], ["N", 0.9406, 0.5183, 0.867], ["La", 0.0101, 0.6002, 0.0298], ["O", 0.4123, 0.798, 0.2801], ["La", 0.1137, 0.0784, 0.6947], ["Al", 0.7104, 0.0142, 0.0388], ["La", 0.5697, 0.1874, 0.4326], ["Al", 0.1197, 0.9664, 0.4661], ["N", 0.755, 0.343, 0.7808], ["O", 0.3319, 0.0666, 0.0669], ["O", 0.9054, 0.7507, 0.6947], ["O", 0.6516, 0.5574, 0.1034], ["Al", 0.8161, 0.0536, 0.2928], ["O", 0.6876, 0.6588, 0.836], ["O", 0.0058, 0.2524, 0.1782], ["La", 0.4287, 0.65, 0.4182], ["La", 0.3791, 0.9681, 0.6092], ["O", 0.1002, 0.4734, 0.185]]}, "structure_after_r2scan": {"lattice_angstrom": [[11.473, -0.02, -0.012], [-0.02, 12.039, 0.086], [-0.012, 0.086, 11.988]], "sites_fractional": [["La", 0.5957, 0.4049, 0.6406], ["La", 0.3372, 0.4575, 0.8855], ["O", 0.7757, 0.9844, 0.6519], ["Al", 0.9274, 0.0699, 0.8835], ["Al", 0.8391, 0.409, 0.4701], ["O", 0.918, 0.6541, 0.2378], ["La", 0.1203, 0.8953, 0.9782], ["Al", 0.3062, 0.7325, 0.8973], ["O", 0.8683, 0.4413, 0.0881], ["O", 0.9036, 0.4093, 0.3317], ["La", 0.23, 0.1986, 0.9893], ["N", 0.3619, 0.5107, 0.082], ["La", 0.6071, 0.2162, 0.8598], ["Al", 0.3994, 0.2196, 0.6934], ["N", 0.1805, 0.9128, 0.5898], ["O", 0.0429, 0.8499, 0.4002], ["O", 0.8022, 0.9235, 0.3429], ["La", 0.8915, 0.8743, 0.5308], ["O", 0.1594, 0.3423, 0.8546], ["N", 0.2873, 0.1583, 0.6044], ["Al", 0.9646, 0.3971, 0.1933], ["La", 0.308, 0.9932, 0.2254], ["La", 0.5163, 0.7079, 0.7206], ["N", 0.5575, 0.2059, 0.6506], ["O", 0.382, 0.1655, 0.8356], ["N", 0.7776, 0.1177, 0.1517], ["N", 0.4158, 0.7885, 0.994], ["O", 0.9961, 0.953, 0.8252], ["La", 0.429, 0.9693, 0.8946], ["O", 0.3333, 0.2187, 0.1482], ["La", 0.9248, 0.5637, 0.67], ["N", 0.6279, 0.6822, 0.3548], ["Al", 0.9421, 0.1407, 0.1286], ["O", 0.5282, 0.3886, 0.2223], ["Al", 0.5118, 0.4592, 0.0916], ["La", 0.1822, 0.3821, 0.6096], ["La", 0.7426, 0.5501, 0.2653], ["La", 0.963, 0.3338, 0.8862], ["O", 0.694, 0.8882, 0.1123], ["La", 0.8127, 0.1869, 0.6244], ["O", 0.1528, 0.8461, 0.1674], ["N", 0.8127, 0.5581, 0.4928], ["La", 0.5431, 0.2062, 0.1591], ["La", 0.3059, 0.3853, 0.2573], ["Al", 0.6869, 0.6541, 0.4973], ["La", 0.2947, 0.6877, 0.1512], ["O", 0.9351, 0.7892, 0.0049], ["O", 0.7984, 0.1485, 0.408], ["O", 0.5789, 0.9736, 0.4925], ["O", 0.1812, 0.6947, 0.9783], ["O", 0.4125, 0.2444, 0.3885], ["N", 0.0169, 0.1238, 0.9956], ["N", 0.5499, 0.3662, 0.971], ["N", 0.5246, 0.9039, 0.7218], ["O", 0.5062, 0.0503, 0.2688], ["O", 0.3749, 0.7581, 0.5707], ["La", 0.5989, 0.7399, 0.0356], ["Al", 0.6417, 0.9203, 0.6188], ["O", 0.5645, 0.5895, 0.5679], ["O", 0.7059, 0.3375, 0.495], ["La", 0.0661, 0.5715, 0.3741], ["O", 0.698, 0.782, 0.5775], ["N", 0.1067, 0.5615, 0.573], ["N", 0.1858, 0.3209, 0.4278], ["La", 0.6036, 0.8816, 0.3094], ["La", 0.8373, 0.825, 0.8343], ["La", 0.9512, 0.845, 0.2203], ["O", 0.9433, 0.3336, 0.553], ["O", 0.3851, 0.3702, 0.6986], ["La", 0.0213, 0.2096, 0.386], ["O", 0.7866, 0.0211, 0.9184], ["O", 0.9714, 0.0543, 0.2515], ["O", 0.2687, 0.5797, 0.3265], ["O", 0.9439, 0.1679, 0.7709], ["N", 0.3393, 0.6289, 0.7937], ["O", 0.5736, 0.0742, 0.006], ["O", 0.0069, 0.0539, 0.5252], ["Al", 0.2814, 0.1931, 0.4508], ["La", 0.1886, 0.7295, 0.6623], ["O", 0.2542, 0.8592, 0.8263], ["N", 0.2184, 0.0651, 0.3839], ["La", 0.7306, 0.4893, 0.9273], ["N", 0.9361, 0.5266, 0.8684], ["La", 0.0045, 0.6052, 0.0334], ["O", 0.4027, 0.8109, 0.2871], ["La", 0.1235, 0.0573, 0.6942], ["Al", 0.7133, 0.0218, 0.0507], ["La", 0.5815, 0.1741, 0.4507], ["Al", 0.1223, 0.9656, 0.4563], ["N", 0.7462, 0.3502, 0.7789], ["O", 0.2735, 0.0192, 0.0206], ["O", 0.9453, 0.7541, 0.6862], ["O", 0.6296, 0.5603, 0.0963], ["Al", 0.8197, 0.0631, 0.2939], ["O", 0.6785, 0.6805, 0.8647], ["O", 0.0084, 0.2612, 0.1844], ["La", 0.4254, 0.658, 0.4194], ["La", 0.381, 0.9553, 0.5704], ["O", 0.0901, 0.4819, 0.1908]]}, "run_times": ["r²SCAN and HSE06 on the channel's crystal in our DFT code (8 atoms): 44 s on 16 vCPUs (Intel Xeon).", "melt, quench and vibrations of the glass with PET-MAD, 6 runs (99 atoms): 1,739 to 2,345 s each on 4 vCPUs (AMD EPYC).", "r²SCAN relaxation of the glass in our DFT code, 6 runs (99 atoms): 188 to 431 s each on 16 vCPUs (AMD EPYC).", "levels of the glass in our DFT code, once with HSE06 and twice with dielectric-dependent PBE0, 6 runs (99 atoms): 230 to 363 s each on 16 vCPUs (AMD EPYC).", "melt and quench of the insulator on the channel with PET-MAD, 10 runs (224 atoms): 849 to 2,322 s each on 16 vCPUs (AMD EPYC).", "r²SCAN relaxation of the stack in our DFT code, 10 runs (224 atoms): 417 to 1,387 s each on 16 vCPUs (Intel Xeon)."]}